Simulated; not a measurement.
{"formula": "Ra2UZrO6", "space_group": "Fm-3m", "property": "electric field gradients and quadrupole couplings", "method": {"name": "r²SCAN+U (U = 1 eV on uranium)", "program": "dft", "known_error": "In our tests on 74 crystals, none a known magnet or with a U, 83 quadrupole couplings lay typically 10% from the measured ones, but small ones can be far off, and in four salts with nearly degenerate d orbitals Fe's Mössbauer splittings were mostly 1.6 to 3 times too large."}, "notes": ["The gradients are for atoms at rest. Vzz is the tensor's principal value of largest size. A coupling is the size of eQVzz/h, for the isotope's tabulated quadrupole moment Q (Stone, IAEA, INDC(NDS)-0833, 2021).", "Spin–orbit coupling is left out, which can move the gradients at and beside U. In our tests it moved some heavy elements' by next to nothing, and Bi's in Bi₂Se₃ by over half.", "We haven't compared a gradient at Ra with measurement, so the known error doesn't cover it.", "The gradients are those of the magnetic state, whose order, uneven filling of the orbitals or slight distortion can give a site a gradient or an asymmetry that the structure's symmetry forbids. Where it makes a site's atoms differ, the largest is given. An NQR line leaves out the hyperfine field of that order, which would split it.", "The remaining notes are on the crystal's structure and ground state.", "Nearly all the compounds of Ra from which the hull is built are copies of like elements' compounds, so a missing competing phase is likelier than usual.", "The ground state's moments on uranium are the spins alone, without the orbital moments that spin–orbit coupling brings. The real moments on uranium, and their order, may be quite different, or they may vanish.", "In our tests on UO₂, CeO₂ and CeF₃, the gap in r²SCAN+U was about 1 to 3 eV too narrow (against the measured gaps in Chen and Kaltsoyannis, J. Phys. Chem. C 126, 11426, 2022; Lukens et al., Chemical Science, 2023; and Itoh et al., Journal of Luminescence, 2009).", "With spin–orbit coupling a gap in r²SCAN+U is usually too narrow, so it needn't be nearer the real one than the gap without.", "r²SCAN+U can choose the wrong magnetic order, or give one to a crystal that really has none."], "caution": "The crystal's structure or ground state is in some doubt; see the notes after the results.", "structure": {"cell": {"a": 8.736}, "sites": [["Ra", "8c", 0.25, 0.25, 0.25], ["U", "4a", 0, 0, 0], ["Zr", "4b", 0.5, 0.5, 0.5], ["O", "24e", 0.2581, 0, 0]], "relaxed_in": "r²SCAN+U (U = 1 eV on uranium)", "starting_structure": "a guess, made by putting other elements into another crystal's structure, with its cell estimated from like compounds, by learned potentials and a fit to DFT's volumes"}, "values": {"sites": {"Ra": {"Vzz_1e21_V_per_m2": 0.81, "asymmetry": 0.0}, "U": {"Vzz_1e21_V_per_m2": null}, "Zr": {"Vzz_1e21_V_per_m2": 0.56, "asymmetry": 0.0, "isotope": "91Zr", "quadrupole_coupling_size_MHz": 2.39, "highest_NQR_line_MHz": 0.716}, "O": {"Vzz_1e21_V_per_m2": -1.44, "asymmetry": 0.2, "Vzz_axis": "along ⟨100⟩ (along its bonds to U and Zr)", "isotope": "17O", "quadrupole_coupling_size_MHz": 0.89, "highest_NQR_line_MHz": 0.265}}}, "ground_state": {"method": "r²SCAN+U", "program": "dft", "energy_above_hull_meV_per_atom": 4, "magnetic_order": "antiferromagnetic"}, "notes_on_the_results": {"notes": ["In 10²¹ V/m², Vzz comes out as +6.86 (asymmetry 0.00) at U. That isn't given as a value, since the f shell may be partly filled, and this calculation can't be relied on for which of its orbitals are filled.", "By Löwdin's projections, O's p orbital along the axis of Vzz holds 1.63 electrons, and the two across it 1.66 each on average. These counts move charge from anions to cations, so they compare only between sites with like neighbours, and to about 0.03 electron. In our tests an imbalance of under 0.2 electron followed the gradient poorly.", "The remaining notes are on the crystal's structure and ground state.", "An order of the f orbitals strains the crystal by up to 0.5% and shifts atoms by up to 0.01 Å, which is averaged out in the structure that is given.", "The electrons with a U may settle in several states, and this is the lowest that a search found in this cell."]}, "run_times": {"this_property": ["r²SCAN+U single point with electric field gradients (20 atoms, 108 k-points, spin-polarised): 22 s on 16 vCPUs (Intel Xeon).", "r²SCAN+U single point (20 atoms, 108 k-points, spin-polarised): 19 s on 16 vCPUs (Intel Xeon).", "Together these used 11 vCPU-minutes."]}}